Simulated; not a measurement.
{"formula": "Cs2ThI2Br4", "space_group": "I4/mmm", "property": "orbital make-up of the electronic states", "method": {"name": "r²SCAN+rVV10, with Löwdin's projections of the states", "program": "our DFT code", "known_error": "In our tests on 61 crystals, our DFT code and VASP agreed within 0.05 eV on a centre and 1 point on a share nine times in ten, but another choice of orbitals often changes a share by 10 to 60% of itself, and typically moves a centre by 0.1 eV, or by 0.3 for an early metal's d and 0.7 for a metal's p."}, "notes": ["Our DFT code projects the states on free atoms' orbitals, made orthogonal by Löwdin's method, and our own script averages over energy, so counts and shares are approximate.", "A shell's centre is the mean energy of the middle 80% of its filled states, over all its element's atoms, and its marks are the means around their 10% and 90% points. Its count includes its share of the bonds, so a formally empty shell has one too.", "Energies are from the valence-band top, and states are counted down to −12 eV, or −17 for Cs 5p, Th 6d, I 5p and Br 4p. A shell may have gaps between its marks, so its centre is a mean and needn't be a level. Weight in a distant band can pull a mark far out, and the centre too.", "The shares of the highest filled and the lowest empty state are means over any states that are degenerate with them. Those within 0.3 eV can differ, since a flatter band nearby can outweigh that state.", "In reality the 5f states of Th are much changed by spin–orbit coupling and by correlation, which are left out, so their figures are only a rough guide.", "The rest of the states lies in shells that aren't named, such as most elements' outer s, or in no orbital, as between the atoms. Most metals' empty p shells aren't projected on, so their neighbours' counts and shares take in part of that weight.", "The empty d shell of Cs isn't projected on, so the other atoms' shares take in part of that weight.", "The d shell of Th is wide enough to take in part of the neighbours' states, so its weight in the filled states can be too high.", "The f shell of Th is empty in the free atom, so its count is mixed in from other states, and its weight in the filled states depends much on the projection.", "r²SCAN puts the empty f levels of Th too low, so their share of the lowest empty states can be too high.", "These states are calculated without spin–orbit coupling, which would split Br 4p, Cs 5p, I 5p, Th 5f and Th 6d.", "The remaining notes are on the crystal's structure and ground state.", "The gap of a halide in r²SCAN+rVV10 is typically 25 to 35% too narrow, by our tests.", "With spin–orbit coupling a gap in r²SCAN+rVV10 is usually too narrow, so it needn't be nearer the real one than the gap without."], "structure": {"cell": {"a": 8.015, "c": 11.608}, "sites": [["Cs", "4d", 0, 0.5, 0.25], ["Th", "2a", 0, 0, 0], ["I", "4e", 0, 0, 0.2648], ["Br", "8h", 0.2491, 0.2491, 0]], "relaxed_in": "r²SCAN+rVV10", "starting_structure": "a calculated one from the Alexandria database"}, "values": {"filled_shells": {"Cs 5p": {"electrons_per_atom": 6.0, "centre_eV": -7.08, "lower_mark_eV": -7.1, "upper_mark_eV": -7.0}, "Th 6d": {"electrons_per_atom": 2.2, "centre_eV": null, "lower_mark_eV": null, "upper_mark_eV": -1.2}, "Th 5f": {"electrons_per_atom": 0.7, "centre_eV": -0.93, "lower_mark_eV": -1.7, "upper_mark_eV": -0.3}, "I 5p": {"electrons_per_atom": 5.4, "centre_eV": -0.87, "lower_mark_eV": -2.1, "upper_mark_eV": -0.3}, "Br 4p": {"electrons_per_atom": 5.4, "centre_eV": -1.53, "lower_mark_eV": -2.5, "upper_mark_eV": -0.6}}, "shares_within_0.3_eV_of_the_valence_band_top_percent": {"I 5p": 64, "Br 4p": 32, "Th 5f": 2, "the rest": 2}, "shares_within_0.3_eV_of_the_conduction_band_bottom_percent": {"Th 5f": 84, "Th 6d": 9, "Br 4p": 2, "I 5p": 2, "the rest": 4}, "shares_of_the_highest_filled_state_percent": {"I 5p": 64, "Br 4p": 35, "the rest": 1}, "shares_of_the_lowest_empty_state_percent": {"Th 5f": 95, "the rest": 5}}, "ground_state": {"method": "r²SCAN+rVV10", "program": "our DFT code", "energy_above_hull_meV_per_atom": 7, "magnetic_order": "none"}, "notes_on_the_results": {"notes": ["Part of Th 6d lies far down, among the s bands, which pull its lower mark down to −12.8 eV, and can pull its centre too, which comes out at −3.08 eV, so neither is given as a value.", "The highest energy at which Cs 5p holds most of the states is −7.00 eV, and the next band begins 3.95 eV above that."]}, "run_times": {"this_property": ["Our DFT code, r²SCAN+rVV10 single point with density of states (9 atoms, 5×5×5 k-mesh, 10×10×10 k-mesh for the density of states): 23 s on 16 vCPUs (AMD EPYC)."]}}